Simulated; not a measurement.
{"formula": "BaDy2CoO5", "space_group": "Immm", "property": "dielectric response", "method": {"name": "r²SCAN+U (U = 2.3 eV on Co) finite displacements for the vibrations and the Born charges, by forces and Berry phases, and HSE06 perturbation theory for the electronic permittivity, at 0 K, in its magnetic order and averaged over that order's domains", "program": "our DFT code", "known_error": "In our tests of this method on magnetic insulators in which HSE06 gave a value, most of them with a U, the electronic permittivity was typically 5% from the measured one (12 crystals, whose mean errors reached 10%), and the static one typically 7% (15, many measured at room temperature, whose mean errors reached 21%), but no tested crystal had 4f in the core."}, "notes": ["Perturbation theory here doesn't take r²SCAN with spin, so the electronic permittivity is HSE06's, on the same structure.", "The indices and the reflectance, at normal incidence, hold well below the gap and above the vibrations, and the polarisability is by Clausius and Mossotti's relation. A single permittivity is a mean over directions, and the single index and the reflectance follow from the mean electronic permittivity. The principal indices are listed lowest first, and the birefringence is their spread.", "Tensors have x along a and y in the plane of a and b, and a Born tensor is that of the atom at its site's listed position, with a row for each direction of the field. An element's sites are numbered in the structure's order.", "The listed frequencies are harmonic, at Γ and transverse, with each degenerate set given once, and a negative one is imaginary. Stability away from Γ wasn't calculated.", "The remaining notes are on the crystal's structure and ground state.", "A real form can lie above another if it is made at high pressure or temperature. DFT can also misrank two forms, as r²SCAN puts rutile above anatase, and hcp Co above bcc.", "Dy is calculated as trivalent, with its 4f electrons held in the core, so their moment and levels are left out. Its PAW file is pslibrary's, regenerated with an added f projector that was set by agreement with VASP.", "In our tests on oxides, the gap in r²SCAN with a U missed measured ones by 0.5 eV on average, and was about as often too wide as too narrow.", "r²SCAN+U can choose the wrong magnetic order, or give one to a crystal that really has none."], "caution": "The crystal's structure or ground state is in some doubt; see the notes after the results.", "structure": {"cell": {"a": 3.747, "b": 5.772, "c": 11.476}, "sites": [["Ba", "2a", 0, 0, 0], ["Dy", "4j", 0.5, 0, 0.2965], ["Co", "2c", 0.5, 0.5, 0], ["O", "2d", 0.5, 0, 0.5], ["O", "8l", 0, 0.241, 0.3491]], "relaxed_in": "r²SCAN+U (U = 2.3 eV on Co)", "starting_structure": "a measured one from the Crystallography Open Database"}, "values": {"static_permittivity": null, "electronic_permittivity": 4.14, "ionic_permittivity": null, "refractive_index": 2.03, "principal_refractive_indices": [2.022, 2.039, 2.043], "birefringence": 0.021, "reflectance_below_the_gap": 0.116, "electronic_polarisability_Å3_per_formula_unit": 15.1, "static_permittivity_tensor": null, "electronic_permittivity_tensor": [[4.17, 0, 0], [0, 4.09, 0], [0, 0, 4.16]], "born_charges_e": [{"site": "Ba", "mean": 2.86, "tensor": [[2.74, 0, 0], [0, 3.22, 0], [0, 0, 2.64]]}, {"site": "Dy", "mean": 3.68, "tensor": [[3.62, 0, 0], [0, 3.62, 0], [0, 0, 3.81]]}, {"site": "Co", "mean": 1.97, "tensor": [[2.28, 0, 0], [0, 1.64, 0], [0, 0, 2.01]]}, {"site": "O1", "mean": -2.37, "tensor": [[-2.82, 0, 0], [0, -1.78, 0], [0, 0, -2.51]]}, {"site": "O2", "mean": -2.46, "tensor": [[-2.36, 0, 0], [0, -2.58, 0.44], [0, 0.44, -2.44]]}], "infrared_active_frequencies_cm-1": [-48, 42, 101, 112, 169, 175, 208, 248, 290, 317, 389, 404, 567, 791], "permittivity_that_each_adds": null, "other_optical_frequencies_cm-1": [116, 167, 171, 200, 238, 313, 336, 420, 426, 535], "highest_polar_longitudinal_frequency_cm-1": 829}, "ground_state": {"method": "r²SCAN+U", "program": "our DFT code", "energy_above_hull_meV_per_atom": 12, "magnetic_order_without_4f_moments": "antiferromagnetic"}, "notes_on_the_results": {"notes": ["The static permittivity is too unsure to count as a result. A vibration at Γ is imaginary, at 48i cm⁻¹, so in r²SCAN+U the crystal would distort, unless zero-point motion or heat holds it. The ions' response holds only at a minimum. Moving the atoms along the vibration at 48i cm⁻¹ would lower the space group to Imm2. From the electrons and the real vibrations alone, the static permittivity would be 32.1 along a, 20.7 along b and 16.4 along c, with a mean of 23.1. That leaves out a polar vibration that came out imaginary or at zero, so a real crystal's value may be far higher for a field along that vibration's dipole.", "The lowest optical vibration's kinetic energy is 41% O, 32% Co, 16% Dy and 11% Ba, and the highest one's 83% O and 17% Co.", "By site, the lowest vibration's kinetic energy is 32% Co, 24% O1, 16% O2, 16% Dy and 11% Ba.", "The structure's symmetry forbids piezoelectricity.", "A comparison in PBEsol, with a U of 3.32 eV on Co, on the crystal relaxed again, gave no result. One of its runs stopped before its end. That relaxation, and any run in PBEsol with phonons or Berry phases, count in this record's times, but not in its values.", "The remaining notes are on the crystal's structure and ground state.", "The crystal lies 12 meV per atom above another structure of this formula, one from the Materials Project in space group Pnma."]}, "run_times": {"this_property": ["Our DFT code, r²SCAN+U finite-difference Γ-point phonons with their ground state (18 atoms, 60 k-points, spin-polarised): 13 min on 16 vCPUs (AMD EPYC).", "Our DFT code, r²SCAN+U single point with Berry-phase polarisation, 17 runs (18 atoms, 100 k-points, spin-polarised): 7 to 44 s each on 16 vCPUs, summing to 5.1 min.", "Our DFT code, HSE06 single point (18 atoms, 3×3×3 k-mesh, spin-polarised): 4.6 min on 16 vCPUs (Intel Xeon).", "Our DFT code, HSE06 DFPT permittivity and Born charges with their ground state (18 atoms, 3×3×3 k-mesh, spin-polarised): 13 min on 32 vCPUs (Intel Xeon).", "Our DFT code, PBEsol+U single point, 5 runs (18 atoms, spin-polarised): from 5 s (30 k-points, light settings) to 93 s (200 k-points) on 4 vCPUs, summing to 2.6 min.", "Our DFT code, PBEsol+U search for the lowest filling of the orbitals, 2 runs (18 atoms, 15 k-points, spin-polarised, light settings): 9 to 32 s each on 4 vCPUs (Intel Xeon).", "Our DFT code, PBEsol+U relaxation (18 atoms, 36 k-points, spin-polarised, 6 steps): 2.5 min on 4 vCPUs (Intel Xeon Platinum 8175M).", "Our DFT code, PBEsol+U single point with band energies, 3 runs (18 atoms, 200 k-points, spin-polarised): from 44 s (bands at 33 k-points) to 67 s (bands at 11 k-points) on 4 vCPUs, summing to 2.9 min.", "Our DFT code, PBEsol+U DFPT Γ-point phonons, permittivity and Born charges with their ground state, unfinished (18 atoms, 72 k-points, spin-polarised): 75 min on 16 vCPUs (Intel Xeon).", "Together these used 34 vCPU-hours."]}}